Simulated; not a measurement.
{"conductor": "Ru (hcp)", "grain_boundary": "asymmetric 48° boundary (-1 1 0 2)/(-1 1 0 0)", "series": ["Asymmetric high-angle grain boundaries in Ru (hcp)"], "method_of_the_energies": "Plane-wave PAW DFT in our DFT code, at 0 K, without vibrations or spin–orbit coupling. The periodic cell has 234 atoms, and two boundaries about 15 Å apart, which an inversion makes alike. r²SCAN relaxed its atoms (to 0.015 eV/Å, on a coarser mesh, and without the program's test for saddles) and its third vector. The energies are single points on a mesh of 18 k-points in the whole zone, in a single layer along the normal, with a Gaussian smearing of 0.15 eV extrapolated to none, and with the search for lower electronic states on. Those in PBEsol and RPBE are on r²SCAN's structures, scaled evenly to each method's own bulk volume. The plane waves fade out smoothly around 450 eV in r²SCAN, 450 eV in PBEsol and 450 eV in RPBE. The boundary's energy is the excess over the perfect crystal, strained as each grain is, on the same k-points in the plane, so that much of their error cancels.", "method_of_the_resistance": "Landauer transmission at zero bias between two semi-infinite perfect crystals, from plane-wave PAW DFT in our DFT code, in r²SCAN, PBEsol and LAK (the meta-GGA of Lebeda, Aschebrock and Kümmel), all on one structure. The junction's potential comes from a slab of 348 atoms, with about 15 Å or more of each crystal, k-points that span 38 Å or more, a Gaussian smearing of 0.1 eV and no search for lower electronic states. Each crystal's potential comes from a bulk run of its own. The plane waves fade out smoothly around 450 eV in r²SCAN, 360 eV in PBEsol and 570 eV in LAK. The conductance per area, G, is averaged over the electrons' energies at 300 K, with the atoms at rest, and is summed over 50 inequivalent k-points in r²SCAN, on a fixed mesh of 12×8. With G₁ and G₂ the perfect crystals' ballistic conductances, the specific resistance is 1/G − (1/G₁ + 1/G₂)/2, a formula that takes the arriving electrons' directions to be randomised. 1 fΩ m² is 10⁻¹⁵ Ω m². The junction is one boundary of the periodic cell, cut midway to the next on each side, and not relaxed again. The program's second, refined self-consistent run was left out.", "structure_found_by": "Learned potentials only proposed the structures. 2 independent searches, and one more from their best, made 2,351 trials on the learned NEP89 and PET-MAD-XS, many with annealing, that varied the grains' slide and the boundary's number of atoms. The learned PET-MAD ranked the best. r²SCAN relaxed 5 candidates, and this is the lowest that ended soundly, as the relaxation's mesh ranked them. No larger repeat was tried, and the search kept the boundary to a layer about 10 Å thick.", "tests": "These tests began from our usual meshes, which have a single layer of k-points along the normal. We tested one randomly drawn high-angle boundary in each of nine conductors, in r²SCAN. Grains about 1.7 times as thick changed the energy by at most 3%. Outside MoSi2, they changed the resistance by 4% in Cu and by under 2% in the rest. In six, 18 Å of each crystal in place of 11, and a finer sum over k-points, each changed the resistance by under 1%. MoSi2's changed by 7% with a longer slab and by 2% with a finer sum. Searches twice as long, from other seeds, changed the energy by at most 1.9% for eight boundaries in elemental metals and eight in compounds, but two of their resistances by 5 and 9%. For one boundary each in CoAl, RhAl, IrAl, NiSi and NiSi2, 22 Å of each crystal in place of 15 changed the resistance by at most 0.4%, though a crystal's potential had strayed by up to 0.5 eV. On 15 ordered grain boundaries in 11 conductors, 25 Å of each crystal in the slab changed the resistance by at most 0.5%. As a second code, SIESTA with TBtrans repeated 21 of our smaller general boundaries and faults in PBEsol, on the same structures and by the same formula. Of those, 9 had guests, and all were drawn at random. Our DFT code's whole resistance differed from SIESTA's by a median 0.9%, and by at most 19%.", "lab_check": "This method missed its lab check. As a share of what measured polycrystals show for each boundary crossed, which is itself uncertain by up to twofold, the median resistance of three to five clean general boundaries was about 110% in Al, 30% in Cu and 30% in Ni. Against less certain measurements it was about 110% in Ag, 50% in Au and 90% in Mo. In Zn the search gave too few boundaries to compare. Earlier studies by this method missed too, as real boundaries in bulk metals resisted more than the calculated ones. These energies haven't been compared with measurements.", "geometry": {"chosen": "At random, from the boundaries with unlike planes on the two sides that fit a small periodic cell, are turned by over 15° and lie over 10° from a symmetric one. It stands for a general boundary, but isn't a draw from a real film's.", "lower grain": {"plane": "(-1 1 0 2)", "along_x": "[-1 -1 2 0]"}, "upper grain": {"plane": "(-1 1 0 0)", "along_x": "[-1 -1 2 0]"}, "disorientation_deg": 48, "that_smallest_equivalent_rotation's_axis_from_the_boundary's_normal_deg": 90, "largest_strain_of_either_grain_in_the_plane_percent": 0.48, "r²SCAN_lattice_constants_A": [2.704, 2.704, 4.262]}, "doubts": ["Some of these results are doubtful; see the notes after them."], "energy_J_m2": {"r²SCAN": 1.52, "PBEsol": 1.59, "RPBE": 1.38}, "resistance": {"r²SCAN": {"specific_resistance_fOhm_m2": 0.566, "conductance_per_fOhm_m2": 0.8267, "perfect_crystal's_ballistic_conductance_per_fOhm_m2": {"lower grain": 1.72, "upper grain": 1.42}, "percent_of_channels_reflected": {"lower grain": 52.0, "upper grain": 41.6}, "percent_that_must_reflect_for_want_of_a_channel_at_the_same_wavevector_of_this_cell": {"lower grain": 18.0, "upper grain": 1.0}, "change_in_the_resistance_on_every_other_k_point_percent": 1.0}, "PBEsol": {"specific_resistance_fOhm_m2": 0.568, "conductance_per_fOhm_m2": 0.8225, "perfect_crystal's_ballistic_conductance_per_fOhm_m2": {"lower grain": 1.71, "upper grain": 1.41}, "percent_of_channels_reflected": {"lower grain": 51.9, "upper grain": 41.5}, "percent_that_must_reflect_for_want_of_a_channel_at_the_same_wavevector_of_this_cell": {"lower grain": 18.0, "upper grain": 1.0}, "change_in_the_resistance_on_every_other_k_point_percent": 0.9}, "LAK": {"specific_resistance_fOhm_m2": 0.57, "conductance_per_fOhm_m2": 0.826, "perfect_crystal's_ballistic_conductance_per_fOhm_m2": {"lower grain": 1.73, "upper grain": 1.42}, "percent_of_channels_reflected": {"lower grain": 52.3, "upper grain": 41.9}, "percent_that_must_reflect_for_want_of_a_channel_at_the_same_wavevector_of_this_cell": {"lower grain": 18.0, "upper grain": 1.0}, "change_in_the_resistance_on_every_other_k_point_percent": 0.5}}, "its_range_across_methods_as_percent_of_their_mean": 0.7, "resistivity_that_one_such_boundary_across_a_line_every_10_nm_would_add_uOhm_cm": {"r²SCAN": 5.66, "PBEsol": 5.68, "LAK": 5.7}, "resistance_over_that_of_a_wall_that_scatters_every_electron_at_random": {"r²SCAN": 0.88, "PBEsol": 0.88, "LAK": 0.89}, "copper_by_the_same_methods": {"of": "the mean of six asymmetric high-angle grain boundaries", "specific_resistance_fOhm_m2": {"r²SCAN": 0.185, "PBEsol": 0.184, "LAK": 0.19}, "this_one's_over_that": {"r²SCAN": 3.1, "PBEsol": 3.1, "LAK": 3.0}}, "another_form_of_this_boundary": {"about": "In r²SCAN, the next form, as the relaxation's mesh ranked them.", "energy_J_m2": 1.65, "specific_resistance_fOhm_m2": 0.668}, "the_boundary": {"about": "In r²SCAN, against the perfect crystal with as many atoms. An atom is disturbed if its dozen or so nearest neighbours lie, as a root mean square, over 0.26 Å from their places on either side.", "repeat's_area_A2": 103.2, "excess_volume_A3_per_A2": 0.17, "disturbed_atoms_per_nm2": 23.2, "thickness_of_their_layer_A": 2.9, "change_in_pairs_within_3.24_A_per_nm2": {"Ru–Ru": -5.8}, "shortest_distances_A": {"Ru–Ru": {"here": 2.44, "in_the_bulk": 2.64}}, "roomiest_hole's_distance_to_its_atoms_A": {"here": 2.07, "in_the_bulk": 1.89}}, "structure": {"repeat_in_the_plane_A": [[8.1123, 0.0, 0.0], [0.0, 12.7263, 0.0]], "lower_crystal": {"fills_the_heights_below_A": 0.0, "vectors_A": [[-2.7041, 0.0, 0.0], [0.0, -6.3632, 0.0], [1.352, -1.7407, 1.5736]], "atoms_A": [["Ru", 3.38, 9.115, -1.049], ["Ru", 3.38, 11.716, -0.524]]}, "atoms_between_A": [["Ru", 4.732, 1.002, 0.507], ["Ru", 2.027, 1.002, 0.507], ["Ru", 7.436, 1.002, 0.507], ["Ru", 2.028, 7.376, 0.528], ["Ru", 4.732, 7.376, 0.528], ["Ru", 7.436, 7.376, 0.528], ["Ru", 7.435, 3.595, 1.012], ["Ru", 2.027, 3.595, 1.012], ["Ru", 4.731, 3.595, 1.012], ["Ru", 7.434, 9.995, 1.082], ["Ru", 2.026, 9.995, 1.082], ["Ru", 4.73, 9.995, 1.082], ["Ru", 6.083, 5.638, 2.076], ["Ru", 3.379, 5.638, 2.076], ["Ru", 0.675, 5.638, 2.076], ["Ru", 3.379, 12.002, 2.137], ["Ru", 6.084, 12.002, 2.137], ["Ru", 0.675, 12.002, 2.137], ["Ru", 0.673, 1.832, 2.606], ["Ru", 3.377, 1.832, 2.606], ["Ru", 6.081, 1.832, 2.606], ["Ru", 0.673, 8.276, 2.64], ["Ru", 3.377, 8.276, 2.64], ["Ru", 6.082, 8.276, 2.64], ["Ru", 4.729, 3.849, 3.591], ["Ru", 7.433, 3.849, 3.591], ["Ru", 2.025, 3.849, 3.591], ["Ru", 2.025, 10.27, 3.737], ["Ru", 4.729, 10.27, 3.737], ["Ru", 7.433, 10.27, 3.737], ["Ru", 4.729, 6.519, 4.141], ["Ru", 2.025, 6.519, 4.141], ["Ru", 7.433, 6.519, 4.141], ["Ru", 7.434, 0.098, 4.255], ["Ru", 2.025, 0.098, 4.255], ["Ru", 4.729, 0.098, 4.255], ["Ru", 3.375, 2.099, 5.206], ["Ru", 0.671, 2.099, 5.206], ["Ru", 6.079, 2.099, 5.206], ["Ru", 3.376, 8.574, 5.286], ["Ru", 6.08, 8.574, 5.286], ["Ru", 0.672, 8.574, 5.286], ["Ru", 6.081, 4.751, 5.592], ["Ru", 3.377, 4.751, 5.592], ["Ru", 0.672, 4.751, 5.592], ["Ru", 0.671, 11.135, 5.947], ["Ru", 6.079, 11.135, 5.947], ["Ru", 3.375, 11.135, 5.947], ["Ru", 2.024, 6.834, 6.796], ["Ru", 4.728, 6.834, 6.796], ["Ru", 7.432, 6.834, 6.796], ["Ru", 4.729, 0.355, 7.045], ["Ru", 7.433, 0.355, 7.045], ["Ru", 2.025, 0.355, 7.045], ["Ru", 2.022, 2.975, 7.21], ["Ru", 7.43, 2.975, 7.21], ["Ru", 4.726, 2.975, 7.21], ["Ru", 4.728, 9.359, 7.416], ["Ru", 7.432, 9.359, 7.416], ["Ru", 2.024, 9.359, 7.416], ["Ru", 6.079, 5.026, 8.02], ["Ru", 3.375, 5.026, 8.02], ["Ru", 0.671, 5.026, 8.02], ["Ru", 3.375, 11.495, 8.769], ["Ru", 6.079, 11.495, 8.769], ["Ru", 0.671, 11.495, 8.769], ["Ru", 6.079, 7.388, 9.076], ["Ru", 0.671, 7.388, 9.076], ["Ru", 3.375, 7.388, 9.076], ["Ru", 3.376, 3.018, 9.467], ["Ru", 6.08, 3.018, 9.467], ["Ru", 0.672, 3.018, 9.467], ["Ru", 7.43, 0.849, 9.804], ["Ru", 2.022, 0.849, 9.804], ["Ru", 4.726, 0.849, 9.804], ["Ru", 4.728, 9.45, 9.969], ["Ru", 2.024, 9.45, 9.969], ["Ru", 7.432, 9.45, 9.969], ["Ru", 4.726, 5.243, 10.16], ["Ru", 2.022, 5.243, 10.16], ["Ru", 7.43, 5.243, 10.16], ["Ru", 2.026, 11.566, 11.406], ["Ru", 7.434, 11.566, 11.406], ["Ru", 4.73, 11.566, 11.406], ["Ru", 4.728, 7.347, 11.578], ["Ru", 2.024, 7.347, 11.578], ["Ru", 7.432, 7.347, 11.578], ["Ru", 7.433, 3.108, 11.703], ["Ru", 2.025, 3.108, 11.703], ["Ru", 4.729, 3.108, 11.703], ["Ru", 6.08, 0.943, 12.219], ["Ru", 0.671, 0.943, 12.219], ["Ru", 3.376, 0.943, 12.219], ["Ru", 6.081, 9.467, 12.271], ["Ru", 0.673, 9.467, 12.271], ["Ru", 3.377, 9.467, 12.271], ["Ru", 6.08, 5.237, 12.459], ["Ru", 0.672, 5.237, 12.459], ["Ru", 3.376, 5.237, 12.459], ["Ru", 3.378, 11.587, 13.781], ["Ru", 6.082, 11.587, 13.781], ["Ru", 0.674, 11.587, 13.781], ["Ru", 6.08, 7.356, 13.929], ["Ru", 3.376, 7.356, 13.929], ["Ru", 0.672, 7.356, 13.929], ["Ru", 3.377, 3.096, 13.973], ["Ru", 6.081, 3.096, 13.973], ["Ru", 0.672, 3.096, 13.973], ["Ru", 2.025, 0.968, 14.613], ["Ru", 4.729, 0.968, 14.613], ["Ru", 7.433, 0.968, 14.613], ["Ru", 4.729, 9.471, 14.638], ["Ru", 7.433, 9.471, 14.638], ["Ru", 2.025, 9.471, 14.638], ["Ru", 4.728, 5.229, 14.767], ["Ru", 7.432, 5.229, 14.767], ["Ru", 2.024, 5.229, 14.767]], "upper_crystal": {"fills_the_heights_above_A": 15.458, "vectors_A": [[-2.7041, 0.0, 0.0], [0.0, -4.2421, 0.0], [1.352, 0.0, 2.3453]], "atoms_A": [["Ru", -0.679, 11.588, 16.24], ["Ru", -0.679, 13.71, 14.677]]}}, "notes_on_the_results": {"doubts": ["In r²SCAN, PBEsol and LAK: a crystal's potential in the slab strays from its bulk's by over 0.15 eV somewhere, so the slab may be too short."]}, "run_times": ["r²SCAN relaxation of the bulk, in our DFT code (2 atoms): 11 s on 16 vCPUs (AMD EPYC).", "r²SCAN relaxation of the two strained crystals, in our DFT code (2 atoms): 22 s on one H100.", "search for the boundary's low forms, on the learned potentials NEP89, PET-MAD-XS and PET-MAD, 3 runs: 2,012 to 2,113 s each on 32 vCPUs (AMD EPYC, Intel Xeon).", "r²SCAN relaxation of a form of the boundary, in our DFT code, 5 runs (228 to 252 atoms): 185 to 321 s each on 16 vCPUs (AMD EPYC, Intel Xeon, Intel Xeon 6975P-C).", "r²SCAN single points of the grains' perfect crystals, in our DFT code, 2 runs (2 atoms): 5 to 40 s each on 16 vCPUs (AMD EPYC).", "r²SCAN single point of the bicrystal, in our DFT code, 2 runs (234 atoms): 2,899 to 5,413 s each on 32 vCPUs (AMD EPYC 9755, Intel Xeon).", "PBEsol relaxation of the bulk, in our DFT code (2 atoms): 8 s on 16 vCPUs (AMD EPYC).", "PBEsol single point of the bicrystal, in our DFT code (234 atoms): 1,995 s on 32 vCPUs (Intel Xeon).", "PBEsol single points of the grains' perfect crystals, in our DFT code (2 atoms): 31 s on 16 vCPUs (Intel Xeon).", "RPBE relaxation of the bulk, in our DFT code (2 atoms): 9 s on 16 vCPUs (AMD EPYC).", "RPBE single point of the bicrystal, in our DFT code (234 atoms): 3,452 s on 32 vCPUs (AMD EPYC 9755).", "RPBE single points of the grains' perfect crystals, in our DFT code (2 atoms): 22 s on 16 vCPUs (AMD EPYC).", "r²SCAN transmission in our DFT code, 2 runs (348 atoms): 223 to 263 s each on one H100.", "PBEsol transmission in our DFT code (348 atoms): 218 s on one H100.", "LAK transmission in our DFT code (348 atoms): 269 s on one H100."]}